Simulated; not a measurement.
{"formula": "K3NaMg2Sn2", "space_group": "Pm", "property": "spin–orbit splittings at the band edges", "method": {"name": "r²SCAN with spin–orbit coupling", "program": "dft", "known_error": "In our tests on 11 semiconductors with no atom heavier than tellurium, r²SCAN's split-off energies were typically 5% under the measured ones (in Carrier and Wei, arXiv:cond-mat/0403409), while its gaps are usually too narrow, and its spin splittings have had only one test against measurement (Sakano et al., arXiv:1205.3005)."}, "notes": ["The bands, and so the gap, were made self-consistent with spin–orbit coupling, with no atom moved.", "Coordinates of k are in the reciprocal axes of the conventional cell."], "caution": "The crystal's structure or ground state is in some doubt; see the notes after the results.", "values": {"r²SCAN_gap_without_the_coupling_eV": 0.26, "r²SCAN_gap_with_the_coupling_eV": 0.26, "valence_top_at": "zone-boundary point k = (0.5, 0, −0.5)", "conduction_bottom_at": "near k = (0.02, 0, 0.06)", "valence_spin_splitting_meV": 0, "valence_spin_splitting_coefficient_α_eV_Å": "under 0.05", "conduction_spin_splitting_meV": 10}, "structure": {"cell": {"a": 6.901, "b": 6.348, "c": 6.935, "beta": 101.44}, "sites": [["K", "1a", 0, 0, 0], ["K", "1a", 0.3539, 0, 0.6706], ["K", "1b", 0.0771, 0.5, 0.3973], ["Na", "1b", 0.7026, 0.5, 0.7195], ["Mg", "2c", 0.5476, 0.2499, 0.2058], ["Sn", "1a", 0.8042, 0, 0.4708], ["Sn", "1b", 0.2997, 0.5, 0.9339]], "relaxed_in": "r²SCAN", "starting_structure": "a calculated one from the Open Quantum Materials Database"}, "ground_state": {"method": "r²SCAN", "program": "dft", "energy_above_hull_meV_per_atom": 38, "magnetic_order": "none"}, "notes_on_the_results": {"notes": ["Without the coupling, neither edge is a threefold level that lies clear of the other bands, so no split-off energy is given.", "Spins at the valence edge: the band's two branches lie within 1 meV of each other. Near the zone-boundary point k = (0.5, 0, −0.5) they have no splitting that is linear in k, or one with a coefficient under 0.05 eV Å. The fit gives about 0.046, which is too small to be resolved here.", "Spins at the conduction edge: the band's two branches lie 10 meV apart. The edge lies 0.064 Å⁻¹ from Γ, where time reversal makes them meet, and 15 meV lower than the band there. That is more than the splitting, so the edge has been moved by something else, and no linear coefficient describes it. Close to Γ the band's branches part by 2αk, with α of 0.59 eV Å along [0 1 0], 0.30 along [1 0 −2], and next to nothing at right angles to both, which doesn't count as the edge's.", "The remaining notes are on the crystal's structure and ground state.", "In r²SCAN, a gap as narrow as this crystal's is often half the real one, or less."]}, "run_times": {"this_property": ["r²SCAN+SOC single point with band energies (8 atoms, 54 k-points, with a search for the band edges over many further k-points): 66 s on 16 vCPUs (Intel Xeon)."]}}